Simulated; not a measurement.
{"formula": "BaAl2O4", "space_group": "Pnma", "property": "Bader charges", "method": {"name": "r²SCAN, with Bader's analysis of the density", "program": "our DFT code", "known_error": "In our tests on over 100 crystals, our DFT code's and VASP's mean charges of an element differed by 0.01 e in the median, and by about 0.3 e at most, in perchlorates, where our DFT code's match a calculation with all the electrons."}, "notes": ["Sites are numbered by element in the order of the structure's list, and are given only where an element's atoms differ by 0.05 e or more.", "A Bader charge is not an oxidation state: in a salt it's usually smaller, and in an alloy it also counts how the atoms share the space.", "Our own script averages the atoms' charges, and gives any maximum of the density on a bond between two like atoms of a non-metal or metalloid to those atoms.", "The remaining notes are on the crystal's structure and ground state.", "The gap in r²SCAN is typically 20 to 30% too narrow, by our tests."], "caution": "The crystal's structure or ground state is in some doubt; see the notes after the results.", "structure": {"cell": {"a": 9.163, "b": 2.928, "c": 12.28}, "sites": [["Ba", "4c", 0.2363, 0.25, 0.179], ["Al", "4c", 0.0878, 0.25, 0.428], ["Al", "4c", 0.0834, 0.25, 0.9171], ["O", "4c", 0.0594, 0.25, 0.5747], ["O", "4c", 0.2992, 0.25, 0.8851], ["O", "4c", 0.3864, 0.25, 0.5233], ["O", "4c", 0.4507, 0.25, 0.3218]], "relaxed_in": "r²SCAN", "starting_structure": "a guess, made by putting other elements into a known structure and scaling its cell"}, "values": {"mean_charges_e": {"Ba": 1.53, "Al": 2.57, "O": -1.67}, "charges_of_unlike_sites_e": {"O1": -1.68, "O2": -1.69, "O3": -1.66, "O4": -1.63}, "mean_basin_volumes_Å3": {"Ba": 19.8, "Al": 3.6, "O": 13.8}}, "ground_state": {"method": "r²SCAN", "program": "our DFT code", "energy_above_hull_meV_per_atom": 321, "magnetic_order": "none"}, "notes_on_the_results": {"notes": ["The remaining notes are on the crystal's structure and ground state.", "The crystal's relaxation moved far from the starting structure.", "The crystal lies 321 meV per atom above another structure of this formula, a measured one (COD 2002225) in space group P6_3."]}, "run_times": {"this_property": ["Our DFT code, r²SCAN single point with Bader charges (28 atoms, 108 k-points): 10 s on 16 vCPUs (AMD EPYC)."]}}